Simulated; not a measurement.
{"formula": "Ca2RhSnO6", "space_group": "P2_1/c", "property": "altermagnetism and spin splitting", "method": {"name": "r²SCAN", "program": "dft", "known_error": "Its classing of a given order agreed with a second analysis for all 137 antiferromagnets in our tests, so it is as sure as the calculated order and structure."}, "notes": ["These values belong to the calculated collinear order, which may well not be the real one, and another order would have others.", "In the calculated order, spins are opposed in all of the Rh–Rh pairs at 5.42 Å and in none at 5.49 Å. The real crystal's pattern can be another.", "The values leave out spin–orbit coupling.", "The remaining notes are on the crystal's structure and ground state.", "The magnetic orders were compared without spin–orbit coupling, which is strong on Rh, and can change which is lowest.", "r²SCAN can choose the wrong magnetic order, or give one to a crystal that really has none."], "caution": "The crystal's structure or ground state is in some doubt; see the notes after the results.", "structure": {"cell": {"a": 5.423, "b": 5.648, "c": 9.408, "beta": 124.58}, "sites": [["Ca", "4e", 0.2336, 0.0575, 0.7497], ["Rh", "2a", 0, 0, 0], ["Sn", "2d", 0.5, 0, 0.5], ["O", "4e", 0.1412, 0.2006, 0.4458], ["O", "4e", 0.2471, 0.6965, 0.449], ["O", "4e", 0.3461, 0.037, 0.2444]], "relaxed_in": "r²SCAN", "starting_structure": "a calculated one from the Alexandria database"}, "values": {"is_altermagnet": false, "largest_spin_moment_within_a_sphere_μB": 0.5, "best_other_order_less_best_altermagnet_meV_per_magnetic_atom": -10}, "ground_state": {"method": "r²SCAN", "program": "dft", "energy_above_hull_meV_per_atom": 51, "magnetic_order": "antiferromagnetic"}, "notes_on_the_results": {"notes": ["It isn't an altermagnet, since a translation takes one spin's atoms to the other's, which makes the two spins' bands the same at every k-point. Of the orders that were searched, the best altermagnet lies 10 meV per Rh higher. That compares the best order of each sort on the structure and k-points of the search's rougher runs, and so leaves out what each gains by relaxing.", "The remaining notes are on the crystal's structure and ground state.", "The ground state's band edges weren't searched for again with spin–orbit coupling, so its gap with that may be too wide.", "Without a U, the gap in r²SCAN of a compound with moments on an open d shell can be several times too narrow."]}}